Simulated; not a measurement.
{"formula": "CsAcHgTe3", "space_group": "Cmcm", "property": "electric field gradients and quadrupole couplings", "method": {"name": "r²SCAN+rVV10", "program": "dft", "known_error": "These runs use's own PAW data, which differ from the ground state's."}, "notes": ["The gradients are for atoms at rest. Vzz is the tensor's principal value of largest size. A coupling is the size of eQVzz/h, for the isotope's tabulated quadrupole moment Q (Stone, IAEA, INDC(NDS)-0833, 2021). A site's number counts its element's sites in the structure's order.", "Spin–orbit coupling is left out, which can move the gradients at and beside Hg and Te. In our tests it moved some heavy elements' by next to nothing, and Bi's in Bi₂Se₃ by over half.", "We haven't compared a gradient at Hg and Ac with measurement, so the known error doesn't cover it.", "The remaining notes are on the crystal's structure and ground state.", "The gap in r²SCAN+rVV10 is typically 20 to 30% too narrow, by our tests.", "With spin–orbit coupling a gap in r²SCAN+rVV10 is usually too narrow, so it needn't be nearer the real one than the gap without."], "caution": "Some of these results are doubtful; see the notes after them.", "structure": {"cell": {"a": 4.746, "b": 16.513, "c": 12.466}, "sites": [["Cs", "4c", 0, 0.2538, 0.25], ["Hg", "4c", 0, 0.5446, 0.25], ["Ac", "4a", 0, 0, 0], ["Te", "4c", 0, 0.9348, 0.25], ["Te", "8f", 0, 0.3653, 0.5585]], "relaxed_in": "r²SCAN+rVV10", "starting_structure": "a calculated one, made by putting other elements into a structure from the Materials Project or the Crystallography Open Database and relaxing it with the learned potential PET-OMat"}, "values": {"sites": {"Cs": {"Vzz_1e21_V_per_m2": -0.61, "asymmetry": 0.41, "isotope": "133Cs", "quadrupole_coupling_size_MHz": 0.05, "highest_NQR_line_MHz": 0.011}, "Hg": {"Vzz_1e21_V_per_m2": -17.0, "asymmetry": 0.34, "Vzz_axis": "along c", "isotope": "201Hg", "quadrupole_coupling_size_MHz": 159, "highest_NQR_line_MHz": 80.9}, "Ac": {"Vzz_1e21_V_per_m2": 7.02, "asymmetry": 0.04}, "Te1": {"Vzz_1e21_V_per_m2": -25.2, "asymmetry": 0.92}, "Te2": {"Vzz_1e21_V_per_m2": 42.0, "asymmetry": 0.03}}}, "ground_state": {"method": "r²SCAN+rVV10", "program": "dft", "energy_above_hull_meV_per_atom": 0, "magnetic_order": "none"}, "notes_on_the_results": {"notes": ["Where the asymmetry is near 1, Vzz's sign and axis say little."]}, "run_times": {"this_property": ["r²SCAN+rVV10 single point with electric field gradients (12 atoms, 96 k-points): 60 s on 4 vCPUs (Intel Xeon)."]}}